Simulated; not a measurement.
{"film": "amorphous Ga₂O₃", "defect": "two H in an oxygen vacancy", "method": "Plane-wave PAW DFT in VASP 6.6.1, with the potentials In_d, Ga_d_GW, Zn, O and H, at 450 eV, in a periodic amorphous cell of about 72 metal atoms, made self-consistent at the one k-point (¼, ¼, ¼). Each run begins with a rough one in PBEsol, which in a charged cell gives a BRMIX warning, as it starts from neutral atoms. Every run is a single point at a structure that r²SCAN relaxed in our DFT code, in a cell that a learned potential had quenched. A defect's structure is a minimum from a search about one site. It needn't be the lowest there, nor its charge the stable one. The cell has one defect for about 100 O, and a uniform background cancels any charge. Its O are matched to the perfect film's by the least movement, which also names any vacant site, and a distance from the defect is from the nearest of that site and its H. r²SCAN and LAK are meta-GGAs, and HSE06 is a screened hybrid. A shift is a core electron's binding energy, as XPS sees it, less its element's mean in the perfect cell. An initial-state shift has no hole, and is that of the depth of r²SCAN's 1s level, for the metals too. A shift with the hole comes from the cost in total energy of taking an electron from one atom's O 1s, In 3d, Ga 2p or Zn 2p shell and out of the cell, while the valence electrons relax, without spin, and the atoms and the other core electrons are held. That cost less the 1s level's depth is set against its mean over eight O, or two atoms of that metal, drawn at random from the perfect cell, and the difference is added to the initial-state shift. A defect's cell is aligned with the perfect one on the levels of the half of the atoms that lie furthest from the defect. The atoms described are any hydroxyl's O, the nearest metal to any H on metal and, where electrons are trapped, the nearby metal or pair of metals whose spheres gain most s electrons in r²SCAN. Beside an H, those must also match the metals that hold the electrons in our DFT code. If that leaves no O or no metal, the most changed one is added, which is that within 4 Å whose 1s level the defect moves most, up or down. In, Ga and Zn count as bonded to O within 2.65, 2.35 and 2.5 Å, and to H within 2.45, 2.2 and 2.25, and H to O within 1.3.", "film's_making": "The film is modelled by 8 cubic, periodic and stoichiometric cells of 180 atoms, with no surface and no hydrogen of their own. A learned potential cooled each from a melt, at 10 K/ps from 1,900 to 700 K, at no pressure. r²SCAN relaxed the cells to zero pressure, though a cube keeps a shear stress of about 1 GPa, and aged them: it put a vacancy (neutral, and +2) or a proton at each O, or a hydride beside each metal atom, relaxed, undid that and relaxed again, and kept any form that was over 0.04 eV lower with no O–O or metal–metal bond. A wider search can still find lower ones. A sputtered or ALD film isn't made so, and its structure may differ.", "known_errors": "An initial-state shift can have the wrong sign beside a defect: in our first 450 or so defects, r²SCAN's hole added 0.4 to 1.0 eV at a hydroxyl, and took 0.3 to 1.0 eV from a metal with trapped electrons, 0.2 ± 0.1 from a hydride's metal and 0.1 ± 0.2 from an O beside a vacancy. Beside a charged defect that was alone, with no free carriers, the shifts would be roughly 0.2 eV higher for each positive charge and lower for each negative one, which can be 100% of them, and that isn't added. The few drawn atoms leave the zero of the shifts with a hole unsure by about 0.04 eV, or 8% of a shift of 0.5 eV. In five defects' cells, a cutoff of 600 eV or four k-points moved r²SCAN's shifts by at most 0.01 eV, or 2% of their mean size. Between gases, such shifts were within about 5% of those of PySCF with all electrons, though each metal had only two or three gases. No larger cell was tried, and no second code has repeated a film.", "lab_check": "Against hydroxyls' measured O 1s shifts in eight crystalline hydroxides and oxyhydroxides, r²SCAN's were 14% (0.16 eV) off on average, mostly too small, which passes our bar of 25%. LAK's and HSE06's were 12% off. In amorphous InGaZnO₄, ZnGa₂O₄ and ZnAl₂O₄, seven separations of O 1s from a metal's line, less the same in that metal's own oxide, were 92% (0.23 eV) off in r²SCAN, which misses that bar, though the sources themselves scatter by 0.1 to 0.3 eV. The shifts of metal–metal bonds in GaSe and InSe had the right sign and were 33% too small, but are too few for a test. No shift at a vacancy or a hydride was checked.", "series": "XPS shifts: pairs of H in oxygen vacancies in amorphous Ga₂O₃", "cell": {"name": "cell 4, site 93", "atoms_with_no_defect": "Ga72 O108", "side_Å": 12.82, "film's_density_g/cm³": 5.26}, "charge": "+2", "hydrogen_is": "one H on metal and a hydroxyl", "metals_about_the_vacant_site_in_the_perfect_film": "Ga4", "atoms_within_4_Å_of_the_defect_or_described_below,_by_their_numbers_in_this_cell,_xyz_in_Å": "the vacant site: -0.45 -0.03 -0.14; H 179: 0.00 0.00 0.00; H 180: -1.77 0.79 -2.81; O 131: -1.86 0.08 -2.09; O 85: -1.67 1.99 -3.80; Ga 41: 0.38 1.43 0.52; Ga 31: 0.38 -1.68 0.83; O 113: 0.94 -1.74 -0.96; Ga 38: -0.27 -0.98 -2.15; Ga 45: -2.51 1.03 -0.59; O 94: -1.40 2.07 0.56; O 176: 0.64 0.73 -2.51; O 88: -1.19 -1.21 1.93; O 157: -3.25 2.48 -1.44; Ga 57: -2.03 3.39 -2.53; Ga 53: 0.31 1.52 -4.26; O 110: 0.85 1.07 2.27; O 81: -3.26 0.04 -5.00; Ga 11: -4.20 -0.47 -3.54; Ga 28: -2.74 1.77 -5.31; O 79: 1.50 2.64 -0.11; O 139: -3.46 -0.18 0.33; O 100: -4.68 0.32 -1.97; O 125: 1.90 -1.63 1.84; O 106: -0.23 0.17 -5.49; O 134: -1.47 -2.60 -1.94; O 171: -0.20 3.74 -2.59; Ga 10: -2.91 -0.45 2.09; O 135: -0.42 -3.35 0.84; Ga 49: 1.76 -0.29 3.11; O 99: 0.65 -1.81 -3.53; Ga 29: -0.25 -1.67 -5.09; Ga 7: 2.46 0.39 -2.73; O 142: -2.01 -2.27 -4.89; Ga 36: -5.13 2.15 -1.67; O 117: -4.13 2.90 -4.96; O 175: -4.14 -2.22 -2.94; Ga 16: -0.57 -3.81 -0.92; O 146: 0.37 3.13 -5.18; Ga 15: -2.57 -3.08 -3.33; O 90: 3.96 -0.47 0.22", "atoms": [{"line": "O 1s of atom 131", "is": "a hydroxyl's O", "neighbours_(and_how_many_O_each_metal_has)": "Ga at 1.90 Å (4 O), Ga at 1.91 Å (5 O); H at 1.014 Å", "from_the_defect_Å": 1.01, "in_the_perfect_film": "Ga at 1.84 Å (4 O), Ga at 1.89 Å (6 O), Ga at 1.90 Å (5 O)", "moved_from_there_Å": 0.22, "initial-state_shift_in_r²SCAN_eV": 1.18, "of_which_the_change_from_the_perfect_film_eV": 1.38, "shift_with_the_hole_eV": {"r²SCAN": 1.6, "LAK": 1.73, "HSE06": 1.62}}, {"line": "Ga 2p of atom 41", "is": "the nearest metal to an H on metal", "neighbours": "O at 1.76, 1.85 and 1.90 Å; H at 1.56 Å; nearest metal Ga at 3.10 Å", "from_the_defect_Å": 1.56, "in_the_perfect_film": "O at 1.77, 1.85, 1.86 and 1.87 Å; nearest metal Ga at 2.90 Å", "moved_from_there_Å": 0.08, "initial-state_shift_in_r²SCAN_eV": 0.11, "of_which_the_change_from_the_perfect_film_eV": 0.18, "shift_with_the_hole_eV": {"r²SCAN": -0.01, "LAK": -0.06, "HSE06": -0.02}}], "other_atoms_within_4_Å": {"columns": "the atom (and its neighbours), its distance from the defect in Å, its initial-state shift in r²SCAN, and the change in that from the perfect film, in eV", "rows": ["O 85 (Ga3) 1.56 0.46 0.63", "Ga 31 (4 O and 1 H, was 5 O) 1.92 0.27 0.34", "O 113 (Ga3) 2.20 -0.06 0.68", "Ga 38 (5 O, was 6 O) 2.23 0.10 0.61", "Ga 45 (4 O, was 5 O) 2.35 0.61 0.53", "O 94 (Ga3) 2.41 0.87 0.55", "O 176 (Ga3) 2.43 0.10 0.17", "O 88 (Ga3) 2.50 0.14 0.41", "O 157 (Ga3) 2.63 0.68 0.41", "Ga 57 (4 O) 2.63 0.78 0.31", "Ga 53 (5 O) 2.64 0.14 0.13", "O 110 (Ga3) 2.65 0.36 -0.06", "O 81 (Ga3) 2.76 0.52 0.44", "Ga 11 (4 O) 2.84 0.27 0.32", "Ga 28 (4 O) 2.85 0.25 0.36", "O 79 (Ga2) 3.03 -0.53 -0.06", "O 139 (Ga3) 3.05 0.36 0.30", "O 100 (Ga3) 3.06 0.49 0.51", "O 125 (Ga3) 3.10 0.35 0.10", "O 106 (Ga3) 3.16 0.30 0.17", "O 134 (Ga3) 3.30 0.16 0.44", "O 171 (Ga3) 3.35 0.31 0.11", "Ga 10 (4 O) 3.35 0.21 0.14", "O 135 (Ga3) 3.47 -0.02 0.08", "Ga 49 (4 O) 3.59 0.18 -0.08", "O 99 (Ga3) 3.63 -0.29 0.42", "Ga 29 (4 O) 3.69 -0.14 0.13", "Ga 7 (4 O) 3.69 0.18 0.07", "O 142 (Ga3) 3.71 0.17 0.07", "Ga 36 (5 O) 3.79 0.29 0.18", "O 117 (Ga3) 3.83 0.24 0.16", "O 175 (Ga3) 3.84 0.13 0.15", "Ga 16 (4 O) 3.86 -0.25 0.19", "O 146 (Ga3) 3.96 0.07 -0.02", "Ga 15 (4 O) 3.99 0.13 0.08", "O 90 (Ga3) 4.00 0.37 -0.01"]}, "initial-state_shifts_in_r²SCAN_of_the_cell's_106_O_other_than_a_hydroxyl's": {"mean_change_from_the_perfect_film_of_the_22_within_4_Å_eV": 0.26, "greatest_eV": {"here": 0.9, "at_the_same_sites_in_the_perfect_film": 0.87}, "number_over_+0.8_eV": {"here": 3, "at_the_same_sites_in_the_perfect_film": 2}}, "rough_addition_to_the_shifts_beside_the_defect_if_it_were_alone,_with_no_background_or_free_carriers,_as_a_point_charge_in_the_film's_calculated_static_permittivity_eV": 0.47, "mean_seconds_for_one_hole_on_16_vCPUs,_with_the_last_two_starting_from_r²SCAN's_orbitals": {"the start in PBEsol": 305, "r²SCAN": 409, "LAK": 316, "HSE06": 2650}, "run_times": ["r²SCAN ground state, with core levels and field gradients, in VASP, 2 runs (180 to 181 atoms): 483 to 495 s each on 16 vCPUs (Intel Xeon).", "single points with a core hole in r²SCAN, then LAK, then HSE06, in VASP, 2 runs (181 atoms): 3,680 to 3,682 s each on 16 vCPUs (Intel Xeon).", "LAK ground state, with core levels and field gradients, in VASP (181 atoms): 797 s on 16 vCPUs (AMD EPYC).", "HSE06 ground state, with core levels and field gradients, in VASP (181 atoms): 2,255 s on 16 vCPUs (Intel Xeon)."]}